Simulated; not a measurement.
{"formula": "Cs3Hg2Br5Cl2", "space_group": "I4/mmm", "property": "spin–orbit splittings at the band edges", "method": {"name": "r²SCAN with spin–orbit coupling", "program": "dft", "known_error": "In our tests on 11 semiconductors with no atom heavier than tellurium, r²SCAN's split-off energies were typically 5% under the measured ones (in Carrier and Wei, arXiv:cond-mat/0403409), while its gaps are usually too narrow, and its spin splittings have had only one test against measurement (Sakano et al., arXiv:1205.3005)."}, "notes": ["The bands, and so the gap, were made self-consistent with spin–orbit coupling, with no atom moved.", "The crystal has an inversion, which with time reversal keeps every level twofold, so no band's spins are split.", "Coordinates of k are in the reciprocal axes of the conventional cell."], "caution": "The crystal's structure or ground state is in some doubt; see the notes after the results.", "structure": {"cell": {"a": 5.552, "c": 27.816}, "sites": [["Cs", "2a", 0, 0, 0], ["Cs", "4e", 0, 0, 0.1823], ["Hg", "4e", 0, 0, 0.3982], ["Br", "2b", 0, 0, 0.5], ["Br", "8g", 0, 0.5, 0.0954], ["Cl", "4e", 0, 0, 0.3045]], "relaxed_in": "r²SCAN+rVV10", "starting_structure": "a calculated one from the Alexandria database"}, "values": {"r²SCAN_gap_without_the_coupling_eV": 0.23, "r²SCAN_gap_with_the_coupling_eV": 0.18, "valence_top_at": "near k = (0.5, 0.5, 0.17)", "conduction_bottom_at": "Γ", "valence_spin_splitting_meV": 0, "valence_spin_splitting_coefficient_α_eV_Å": 0, "conduction_spin_splitting_meV": 0, "conduction_spin_splitting_coefficient_α_eV_Å": 0}, "ground_state": {"method": "r²SCAN+rVV10", "program": "dft", "energy_above_hull_meV_per_atom": 28, "magnetic_order": "none"}, "notes_on_the_results": {"notes": ["Without the coupling, the valence edge at the zone-boundary point k = (0.5, 0.5, 0.5) has three levels within 235 meV. With it, the second pair of levels there lies 16 meV lower than the first, and the third 235 meV lower. The closest fit to one threefold level has a split-off energy of 19 meV. That doesn't count as a value, since unrelated levels can fit so small an energy by chance.", "Without the coupling, the conduction edge isn't a threefold level that lies clear of the other bands, so it gets no split-off energy.", "The remaining notes are on the crystal's structure and ground state.", "In r²SCAN+rVV10, a gap as narrow as this crystal's is often half the real one, or less."]}, "run_times": {"this_property": ["r²SCAN single point, 2 runs (12 atoms): 5 s (25 k-points) and 9 s (100 k-points) on 4 vCPUs (AMD EPYC).", "r²SCAN single point with band energies (12 atoms, 64 k-points, bands at 46 k-points): 7 s on 16 vCPUs (Intel Xeon).", "r²SCAN single point with band energies (12 atoms, 64 k-points, bands at 16 k-points): 14 s on 4 vCPUs (Intel Xeon).", "r²SCAN+SOC single point with band energies (12 atoms, 49 k-points, with a search for the band edges over many further k-points): 15 s on 16 vCPUs (Intel Xeon).", "Together these used 7.7 vCPU-minutes."]}}